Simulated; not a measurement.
{"formula": "Sr3SiO", "space_group": "Pnma", "property": "core-level binding energy in X-ray photoemission", "of": {"line": "Si 2p3/2"}, "method": {"name": "HSE06 without the valence electrons' spin–orbit coupling, with a core electron taken out of one atom in a supercell of 40 atoms, and the valence electrons relaxed (ΔSCF)", "program": "dft", "known_error": "In our tests without moments, this calculation in HSE06 missed 25 measured lines of B to Ti by 0.45 eV on average, mostly on the low side."}, "notes": ["The hole leaves the supercell charged. The DFT code adds 0.18 eV for its periodic images, with the electrons' permittivity of 11.3 to 11.5 that it gives in r²SCAN.", "Counted from the valence band's top, an energy tells as much of that top as of the atom's charge, and a spectrum that is counted from the Fermi level would lie higher.", "The energies are the calculation's own, with no measured line to set their scale. In the supercell, the DFT code's search for a lower state of the electrons was off. Satellites, vibrations and surfaces are left out."], "caution": "The crystal's structure or ground state is in some doubt; see the notes after the results.", "values": {"binding_energy_from_the_valence_band_top_eV": 97.9, "counted_from": "the valence band's top"}, "structure": {"cell": {"a": 7.099, "b": 10.044, "c": 7.103}, "sites": [["Sr", "4c", 0.0069, 0.25, 0.0559], ["Sr", "8d", 0.2235, 0.0289, 0.7233], ["Si", "4c", 0.4811, 0.25, -0.004], ["O", "4a", 0, 0, 0]], "relaxed_in": "r²SCAN+rVV10", "starting_structure": "a measured one from the Crystallography Open Database"}, "ground_state": {"method": "r²SCAN+rVV10", "program": "dft", "energy_above_hull_meV_per_atom": 0, "magnetic_order": "none"}, "notes_on_the_results": {"notes": ["The same calculation in plain r²SCAN gives 99.61 eV. Part of that difference is the core's own, and alike in all of the element's crystals.", "The remaining notes are on the crystal's structure and ground state.", "In r²SCAN+rVV10, a gap as narrow as this crystal's is often half the real one, or less."]}, "run_times": {"this_property": ["HSE06 single point (20 atoms, 16 k-points): 73 s on 16 vCPUs (AMD EPYC).", "r²SCAN DFPT permittivity and Born charges with their ground state (20 atoms, 72 k-points, 1,440-point k-mesh for the field's response in a reduced basis): 15 min on 16 vCPUs (AMD EPYC).", "pydefect, image-charge correction: 2 s on 4 vCPUs (AMD EPYC).", "HSE06 ΔSCF core-level binding energy from a ground state and a spin-polarised core-hole run (40 atoms, 8 k-points): 12 min on 32 vCPUs (AMD EPYC).", "r²SCAN+rVV10 single point (20 atoms, 16 k-points): 51 s on 4 vCPUs (Intel Xeon).", "r²SCAN single point (20 atoms, 16 k-points): 24 s on 4 vCPUs (Intel Xeon).", "r²SCAN ΔSCF core-level binding energy from a ground state and a spin-polarised core-hole run (40 atoms, 8 k-points): 38 s on 16 vCPUs (AMD EPYC).", "Together these used 11 vCPU-hours."]}}